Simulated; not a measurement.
{"series": "added N (3/2 for each (1×1) cell), on bare (100) faces of the class: group IV", "what_changes": "the material, and with it the slab's cell and thickness", "about": "These values are gathered from the members' own records, and the series may have further members that aren't given here. A pair of members is compared in the methods that have both. The methods disagree on it if two put it in opposite orders, each by more than any stated margin, and it's otherwise too close to tell if one is within that margin. Signs are counted likewise. A percentage is null where the mean size is within the margin. Agreement between methods doesn't show that they're right.", "quantities": [{"quantity": "the mean energy of 1/2 N₂(g) → N(surface), in eV", "methods_and_checks": ["r²SCAN+rVV10, on the lowest structures that a search on learned potentials and DFT's relaxations found. A mean or a change counts from the starting surface. RPBE, rev-vdW-DF2 and HSE06 are single points on the r²SCAN+rVV10 structures and lattice, and of those only rev-vdW-DF2 has dispersion. The cell keeps the untreated lattice, so a modified layer can be strained. Energies have no zero-point, thermal or spin–orbit terms, and none is a barrier. Against measurements, r²SCAN+rVV10 overbound atoms on metals by a mean 12% of their bonds (28% for halogens), where RPBE erred by 5%, and its shifts of levels were off by 38%. Both missed our marks. No binding energy was checked on a semiconductor."], "members": [{"member": "bare Ge(100), with buckled dimers (p(2×2)), at 9.4 per nm²", "note": "Back bonds broken in the cell: 22. Added atoms that lie beneath a neighbour: 10. Atoms other than H, N, O, S and halogens that lie over 1.2 Å from the starting places that they best match: 9 Ge (up to 4.2 Å; 2 lifted by over 1.5 Å, and at most 2.4). With so many moved, another matching of the atoms could give far fewer broken and new bonds. New bonds among the surface's own atoms: 4 Ge–Ge.", "r²SCAN+rVV10": 0.05, "RPBE": 0.53, "rev-vdW-DF2": 0.18, "HSE06": 0.24}, {"member": "bare Si(100), with buckled dimers (p(2×2)), at 10.2 per nm²", "note": "Back bonds broken in the cell: 22. Added atoms that lie beneath a neighbour: 10. Atoms other than H, N, O, S and halogens that lie over 1.2 Å from the starting places that they best match: 9 Si (up to 3.7 Å; 1 lifted by over 1.5 Å, and at most 1.9). With so many moved, another matching of the atoms could give far fewer broken and new bonds. New bonds among the surface's own atoms: 5 Si–Si.", "r²SCAN+rVV10": -1.58, "RPBE": -0.97, "rev-vdW-DF2": -1.43, "HSE06": -1.39}], "agreement": {"margin": 0.03, "all methods": {"on_each_member's_sign": {"agree": 2, "disagree": 0}, "on_each_pair's_order": {"agree": 1, "disagree": 0}}, "RPBE against r²SCAN+rVV10": {"on_each_member's_sign": {"agree": 2, "disagree": 0}, "on_each_pair's_order": {"agree": 1, "disagree": 0}, "mean_difference": 0.545, "mean_absolute_difference_as_percent_of_the_mean_size": 66.9, "mean_absolute_difference_in_changes_between_members_as_percent_of_their_mean_size": 8.0}, "rev-vdW-DF2 against r²SCAN+rVV10": {"on_each_member's_sign": {"agree": 2, "disagree": 0}, "on_each_pair's_order": {"agree": 1, "disagree": 0}, "mean_difference": 0.14, "mean_absolute_difference_as_percent_of_the_mean_size": 17.2, "mean_absolute_difference_in_changes_between_members_as_percent_of_their_mean_size": 1.2}, "HSE06 against r²SCAN+rVV10": {"on_each_member's_sign": {"agree": 2, "disagree": 0}, "on_each_pair's_order": {"agree": 1, "disagree": 0}, "mean_difference": 0.19, "mean_absolute_difference_as_percent_of_the_mean_size": 23.3, "mean_absolute_difference_in_changes_between_members_as_percent_of_their_mean_size": 0.0}}}, {"quantity": "the rise of the vacuum level over the slab's inside, in eV", "methods_and_checks": ["r²SCAN+rVV10, on the lowest structures that a search on learned potentials and DFT's relaxations found. A mean or a change counts from the starting surface. RPBE, rev-vdW-DF2 and HSE06 are single points on the r²SCAN+rVV10 structures and lattice, and of those only rev-vdW-DF2 has dispersion. The cell keeps the untreated lattice, so a modified layer can be strained. Energies have no zero-point, thermal or spin–orbit terms, and none is a barrier. Against measurements, r²SCAN+rVV10 overbound atoms on metals by a mean 12% of their bonds (28% for halogens), where RPBE erred by 5%, and its shifts of levels were off by 38%. Both missed our marks. No binding energy was checked on a semiconductor. A rebuilt layer's shift of levels depends on the structure that its search ended in, which all the methods share. In 76 such layers a second search moved it by a mean 22% (0.24 eV) in r²SCAN+rVV10, and by up to 2 eV, with a change of sign. It moved 78 plain overlayers' shifts by a mean 4%, and seven of those by 0.05 to 0.5 eV."], "members": [{"member": "bare Ge(100), with buckled dimers (p(2×2)), at 9.4 per nm²", "r²SCAN+rVV10": -0.11, "RPBE": -0.08, "rev-vdW-DF2": -0.03, "HSE06": -0.11}, {"member": "bare Si(100), with buckled dimers (p(2×2)), at 10.2 per nm²", "r²SCAN+rVV10": -0.32, "RPBE": -0.3, "rev-vdW-DF2": -0.27, "HSE06": -0.36}], "agreement": {"margin": 0.03, "all methods": {"on_each_member's_sign": {"agree": 1, "disagree": 0, "too_close_to_tell": 1}, "on_each_pair's_order": {"agree": 1, "disagree": 0}}, "RPBE against r²SCAN+rVV10": {"on_each_member's_sign": {"agree": 2, "disagree": 0}, "on_each_pair's_order": {"agree": 1, "disagree": 0}, "mean_difference": 0.025, "mean_absolute_difference_as_percent_of_the_mean_size": 11.6, "mean_absolute_difference_in_changes_between_members_as_percent_of_their_mean_size": 4.8}, "rev-vdW-DF2 against r²SCAN+rVV10": {"on_each_member's_sign": {"agree": 1, "disagree": 0, "too_close_to_tell": 1}, "on_each_pair's_order": {"agree": 1, "disagree": 0}, "mean_difference": 0.065, "mean_absolute_difference_as_percent_of_the_mean_size": 30.2, "mean_absolute_difference_in_changes_between_members_as_percent_of_their_mean_size": 14.3}, "HSE06 against r²SCAN+rVV10": {"on_each_member's_sign": {"agree": 2, "disagree": 0}, "on_each_pair's_order": {"agree": 1, "disagree": 0}, "mean_difference": -0.02, "mean_absolute_difference_as_percent_of_the_mean_size": 9.3, "mean_absolute_difference_in_changes_between_members_as_percent_of_their_mean_size": 19.0}}}]}